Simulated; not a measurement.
{"formula": "BaZnP2O7", "space_group": "P-1", "property": "pair of antisites", "of": {"defect": "Ba and Zn on each other's sites", "charge": 0}, "method": {"name": "r²SCAN supercell, relaxed in a fixed cell", "program": "dft", "known_error": "It wasn't checked against measurement; in our tests larger cells changed it by up to 0.52 eV, and may change it by more where the two atoms aren't neighbours or leave their sites."}, "notes": ["Only the neutral defect was calculated, though in a crystal with a gap a charged one may cost less.", "The remaining notes are on the crystal's structure and ground state.", "The gap in r²SCAN is typically 20 to 30% too narrow, by our tests."], "caution": "Some of these results are doubtful; see the notes after them.", "values": {"energy_to_exchange_two_nearby_atoms_eV": null}, "structure": {"cell": {"a": 5.311, "b": 7.357, "c": 7.595, "alpha": 102.57, "beta": 92.5, "gamma": 94.11}, "sites": [["Ba", "2i", 0.2018, 0.2765, 0.4317], ["Zn", "2i", 0.2007, 0.1119, 0.8946], ["P", "2i", 0.2972, 0.7689, 0.2855], ["P", "2i", 0.2949, 0.6887, 0.8998], ["O", "2i", 0.0677, 0.8857, 0.2974], ["O", "2i", 0.1112, 0.8447, 0.9061], ["O", "2i", 0.2153, 0.5218, 0.7534], ["O", "2i", 0.2702, 0.6275, 0.0901], ["O", "2i", 0.2951, 0.6521, 0.426], ["O", "2i", 0.4315, 0.2311, 0.1031], ["O", "2i", 0.4559, 0.1087, 0.7033]], "relaxed_in": "r²SCAN", "starting_structure": "a measured one from the Crystallography Open Database"}, "ground_state": {"method": "r²SCAN", "program": "dft", "energy_above_hull_meV_per_atom": 0, "magnetic_order": "none"}, "notes_on_the_results": {"notes": ["Its energy isn't settled. One Ba lies 6.6 Å away, about as far as the supercell reaches, yet its bond to one O, which is 6.0 Å from the defect, goes from 3.19 to 2.94 Å. So the distortion may be that of the defect and its copies together, and a lone one's may differ. In a supercell of 88 atoms that repeats every 10.3 Å, the calculation gave 3.37 eV for the exchange of Ba–Zn (3.99 Å). A lone swap's energy in this crystal may be very different, so nothing here counts as a value. A learned potential (PET-OMat) gave DFT its first guess."]}, "run_times": {"this_property": ["The learned potential PET-OMat, relaxations of a supercell with an antisite pair (88 atoms, 3 defect positions): 3.3 min on 16 vCPUs (AMD EPYC).", "r²SCAN relaxation in a fixed cell, 6 runs (88 atoms, 6 k-points): from 18 s (6 steps) to 72 s (7 steps) on 16 vCPUs, summing to 4.2 min.", "r²SCAN single point, 12 runs: from 5 s (22 atoms, 72 k-points) to 68 s (88 atoms, 6 k-points, spin-polarised) on 16 vCPUs, summing to 7.2 min.", "r²SCAN single point (22 atoms, 24 k-points): 8 s on 4 vCPUs (AMD EPYC).", "Together these used 3.9 vCPU-hours.", "Its runs, timed or not, include those on the perfect crystal."]}}